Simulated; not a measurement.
{"formula": "Ti2MnFe", "space_group": "P4/mmm", "property": "magnetic ground state among collinear orders", "method": {"name": "r²SCAN", "program": "dft", "known_error": "On metals of V to Ni other than oxides and halides in our tests, it told rightly whether a magnet has a net moment or is an antiferromagnet in 82 of 96, made strong magnets' net moments 14% too large on average, and gave moments to 13 of 22 that have no magnetic order. Its competing phases and elements may have used any of our builds. Put on one zero, their energies agreed within 0.13 meV per atom in nine of ten, but about one magnetic run in fifty ended in another state."}, "notes": ["The moments are spins alone, and a site's is that within a sphere whose radius is about 0.4 of its atom's shortest bond.", "Moments that are too large can reverse the polarisation's sign, as they do in iron.", "r²SCAN puts the magnetic metals Cr, Fe and Co too low in energy beside many of their compounds, so one that has been made can seem unstable, most of all where that element is among its competing phases.", "In our tests r²SCAN made most magnetic metals' net moments too large, a few by over half. A weak moment can be several times too large, and even a large one may not be real."], "caution": "Some of these results are doubtful; see the notes after them.", "values": {"magnetic_order": "ferrimagnetic", "kind_of_order_is_decided_in_this_method": false, "net_moment_μB_per_formula_unit": 0.67, "magnetisation_T": 0.15, "site_moments_μB": {"Ti": -0.5, "Mn": 1.26, "Fe": 0.84}, "spin_polarisation_at_fermi_level_percent": -69, "list_of_orders": [{"order": "the ground state's order (spins opposed in all of the Mn–Ti pairs at 2.57 Å and none of the Mn–Mn pairs at 4.20 Å)", "energy_meV_per_magnetic_atom": 0}, {"order": "spins opposed in all of the Mn–Mn pairs at 4.20 Å (no moment on Ti, 0.9 μB on Mn and no moment on Fe)", "energy_meV_per_magnetic_atom": 40}, {"order": "no moments", "energy_meV_per_magnetic_atom": 46}]}, "structure": {"cell": {"a": 4.197, "c": 2.959}, "sites": [["Ti", "2e", 0, 0.5, 0.5], ["Mn", "1a", 0, 0, 0], ["Fe", "1c", 0.5, 0.5, 0]], "relaxed_in": "r²SCAN", "starting_structure": "a calculated one from the Open Quantum Materials Database"}, "ground_state": {"method": "r²SCAN", "program": "dft", "energy_above_hull_meV_per_atom": 18}, "notes_on_the_results": {"notes": ["By their coarse meshes of k-points, the list's energies can be several meV off.", "The polarisation is averaged over about 0.1 eV, and is negative since it favours the minority spin.", "The magnetic order is undecided, since the lowest states are too close to rank with confidence. The values are for one of them.", "This is the lowest state found from 19 collinear starts. The list's distances and energies, per Mn or Fe atom, are from rougher runs with fewer k-points, on the structure relaxed from parallel spins. With the two compared states relaxed and with the full k-points, this state lies within 0.1 meV per Mn or Fe atom of parallel spins."]}}